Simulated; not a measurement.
{"formula": "SrCoO3", "space_group": "C2/c", "property": "altermagnetism and spin splitting", "method": {"name": "r²SCAN+U (U = 2.3 eV on Co)", "program": "dft", "known_error": "Its classing of a given order agreed with a second analysis for all 137 antiferromagnets in our tests, so it is as sure as the calculated order and structure."}, "notes": ["The remaining notes are on the crystal's structure and ground state.", "In our tests on oxides, the gap in r²SCAN with a U missed measured ones by 0.5 eV on average, and was about as often too wide as too narrow.", "r²SCAN+U can choose the wrong magnetic order, or give one to a crystal that really has none."], "structure": {"cell": {"a": 5.441, "b": 9.309, "c": 4.824, "beta": 98.29}, "sites": [["Sr", "4e", 0, 0.3333, 0.25], ["Co", "4a", 0, 0, 0], ["O", "4e", 0, 0.8463, 0.25], ["O", "8f", 0.2304, 0.0764, 0.3001]], "relaxed_in": "r²SCAN+U (U = 2.3 eV on Co)", "starting_structure": "a calculated one from the Alexandria database"}, "values": {"is_altermagnet": false, "largest_spin_moment_within_a_sphere_μB": 0.92, "best_other_order_less_best_altermagnet_meV_per_magnetic_atom": -1.5}, "measured": ["Measured on SrCoO3 (cubic perovskite, Pm-3m): ordered moment 2.5 μB (single crystal, for Co, high-pressure synthesis).", "Measured on SrCoO3 (cubic perovskite, Pm-3m): ordered moment 2.1 μB (polycrystal, for Co, electrochemical synthesis)."], "ground_state": {"method": "r²SCAN+U", "program": "dft", "energy_above_hull_meV_per_atom": 7, "magnetic_order": "antiferromagnetic"}, "notes_on_the_results": {"notes": ["In the calculated order, spins are opposed in all of the Co–Co pairs at 2.41 Å. The real crystal's pattern can be another.", "It isn't an altermagnet, since a translation takes one spin's atoms to the other's, which makes the two spins' bands the same at every k-point. Of the orders that were searched, the best altermagnet lies 1.5 meV per Co higher. That compares the best order of each sort on the structure and k-points of the search's rougher runs, and so leaves out what each gains by relaxing."]}}